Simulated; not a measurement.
{"formula": "MgMn3CrO8", "space_group": "C2/m", "property": "magnetic ordering temperature, exchange couplings and magnons", "method": {"name": "r²SCAN linear response, with a classical Monte Carlo", "program": "The DFT code and UppASD 6.0.2"}, "notes": ["These values belong to the calculated collinear order, which may well not be the real one, and another order would have others.", "The spins are turned slightly, with all the electrons free to relax, and the energy is mapped on E = −Σ J e·e over pairs of unit vectors, so a positive J favours parallel spins.", "The response leaves out the U with which the crystal was relaxed.", "The model leaves out anisotropy, which can hold a collinear order against a small gain.", "The Curie–Weiss temperature is much rougher than an ordering temperature, and can have the wrong sign where couplings compete.", "A coupling's neighbours are the number of such pairs that an atom of its first site has, on average.", "An element's sites are numbered as they come in the structure.", "The remaining notes are on the crystal's structure and ground state.", "In our tests on oxides, the gap in r²SCAN with a U missed measured ones by 0.5 eV on average, and was about as often too wide as too narrow.", "r²SCAN+U can choose the wrong magnetic order, or give one to a crystal that really has none."], "caution": "Some of these results are doubtful; see the notes after them.", "values": {"curie_temperature_K": null, "mean_field_temperature_K": 210, "curie_weiss_temperature_K": -128, "model_keeps_the_order": false, "magnon_bandwidth_meV": null, "mean_spins_with_what_they_induce_μB": {"Mn2": 2.98, "Mn1": 3.93, "Cr": 2.88}, "chief_couplings": [{"pair": "Mn2–Cr", "distance_Å": 2.86, "neighbours": 2, "spins": "opposed", "J_meV": -10.0}, {"pair": "Mn1–Cr", "distance_Å": 2.87, "neighbours": 2, "spins": "opposed", "J_meV": -21.7}, {"pair": "Mn2–Mn2", "distance_Å": 2.88, "neighbours": 2, "spins": "parallel", "J_meV": -2.1}, {"pair": "Mn2–Mn2", "distance_Å": 5.75, "neighbours": 2, "spins": "parallel", "J_meV": -1.7}, {"pair": "Mn2–Mn2", "distance_Å": 5.75, "neighbours": 2, "spins": "parallel", "J_meV": -0.1}, {"pair": "Mn2–Mn1", "distance_Å": 2.98, "neighbours": 2, "spins": "parallel", "J_meV": 2.2}, {"pair": "Mn2–Mn1", "distance_Å": 5.05, "neighbours": 2, "spins": "parallel", "J_meV": 0.7}, {"pair": "Mn1–Mn1", "distance_Å": 5.97, "neighbours": 4, "spins": "parallel", "J_meV": 1.7}]}, "structure": {"cell": {"a": 9.886, "b": 5.76, "c": 5.747, "beta": 122.07}, "sites": [["Mg", "2a", 0, 0, 0], ["Mn", "2b", 0, 0.5, 0], ["Mn", "4f", 0.25, 0.25, 0.5], ["Cr", "2d", 0, 0.5, 0.5], ["O", "4i", 0.2412, 0, 0.703], ["O", "4i", 0.2593, 0, 0.2866], ["O", "8j", 0.0227, 0.2686, 0.2607]], "relaxed_in": "r²SCAN+U (U = 1.7 eV on Mn and 1 eV on Cr)", "starting_structure": "a calculated one from the Materials Project"}, "ground_state": {"method": "r²SCAN+U", "program": "dft", "energy_above_hull_meV_per_atom": 88, "magnetic_order": "ferrimagnetic"}, "notes_on_the_results": {"notes": ["In this calculation it is an insulator, with a gap of 0.38 eV. That is judged on a k-mesh, between whose points so narrow a gap may close. The moment on O1 (0.20 μB) counts as induced, and not as a spin. Induced moments are by Hirshfeld's partitioning.", "All of one atom's couplings add up to: Mn2 +16.4, Mn1 +62.3, Cr +76.0 meV. In such a sum each counts as positive where it favours this order. The model fades them out between 7 and 14 Å, and each sum is of the faded ones, though the chief couplings are given whole. In the model, parallel spins lie 40 meV per spin above this order, with the structure held.", "Cooled in UppASD, the model ends in a spiral or canted state, 0.21 meV per spin below this order. That gain is 1.0% of the cooled state's energy. In that state the Mn2–Cr pairs at 2.86 Å that are opposed in this order have a mean cosine of −0.90, and the Mn2–Mn1 pairs at 5.05 Å that are parallel in this order have a mean cosine of +0.22.", "In a classical Monte Carlo (UppASD) the cooled state orders at 90 K, against 210 K in mean field. Since that state isn't the collinear order that was calculated, only the mean-field figure, which is nearly the same for both, is given as a value. In a ferrimagnet the Curie–Weiss temperature describes only the susceptibility far above the transition, and says little about the transition itself.", "The response is on a k-mesh of 216 points, with a smearing of 0.05 eV.", "With the same couplings, quantum spins that all had one S would have mean-field and Curie–Weiss temperatures (S + 1)/S times as large as these classical ones. But the model's moments differ in size, and if the real spins do too, no such factor holds.", "For Cr, Mn, Fe and Ni, r²SCAN's couplings are usually too strong (judging by Alaei et al., arXiv:2504.15764). Classical spins order too low, which partly hides that in the temperature.", "The remaining notes are on the crystal's structure and ground state.", "The crystal's relaxation began in space group P-1 with 13 atoms in the primitive cell, and ended within 0.03 Å of the higher symmetry of space group C2/m.", "Another structure of this formula, one from the Materials Project in space group Cm, lies 41 meV per atom below the crystal."]}, "run_times": {"this_property": ["r²SCAN single point (13 atoms, 5×5×5 k-mesh, spin-polarised, light settings): 28 s on 4 vCPUs (Intel Xeon).", "r²SCAN single point with exchange couplings (13 atoms, 6×6×6 k-mesh, spin-polarised): 2.7 min on 16 vCPUs (Intel Xeon).", "UppASD, classical Heisenberg Monte Carlo temperature scan with the model's ground state (4 spins and 648 couplings per cell, supercells of some thousands of spins): 87 s on 2 vCPUs (AMD EPYC).", "Together these used 47 vCPU-minutes."]}}